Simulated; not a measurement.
{"subject": "Diffusion of one Na adatom on Au(111)", "series": ["Adatoms on Au(111), in which the adatom changes", "Na adatoms on metals' close-packed faces, in which the substrate's metal changes"], "substrate": "The cell has Au₆₄ and one adatom, in 11.60 × 11.60 Å at 60°, and is 22.6 Å high. It was cut from the fcc crystal (a = 4.101 Å in r²SCAN+rVV10), with close-packed rows along x, and its lowest 32 atoms are held. The clean slab was relaxed in each semilocal method, also from one random shake, which found nothing lower by over 0.02 eV. No other reconstruction was tried, whatever the real face does.", "method": {"r²SCAN+rVV10": "Plane-wave PAW in the DFT code, with a cutoff of 450 eV (the middle of a smooth one), 3 × 3 k-points centred on Γ, Gaussian smearing of 0.15 eV extrapolated to zero, and a dipole correction. Sites and saddles were run without spin, unless a test of each found a lower magnetic state. Each site and saddle is converged to 0.03 eV/Å on DFT's own forces, and each saddle's DFT curvature along its path is negative or nearly zero, unless a doubt says otherwise. Forces had an SCF tolerance of 1e-6 eV an atom, which is looser than the default. Each energy had the default, and the program's search for lower electronic states.", "PBEsol": "Converged in the same way at its own lattice constant (-0.4%), with a cutoff of 420 eV. Its points began at r²SCAN+rVV10's, and it had no search of its own for other sites or paths.", "RPBE": "Converged in the same way at its own lattice constant (+2.4%), with a cutoff of 420 eV. Its points began at r²SCAN+rVV10's, and it had no search of its own for other sites or paths.", "search": "The learned potential PET-MAD-S v1.6.0 and then PET-OMat-S v1.0.0, corrected to this case's 10 r²SCAN+rVV10 points, proposed the structures. From 6 unlike places it found 2 sites and traced 1 path between sites, and 5 exchanges with one surface atom, of which DFT followed the lowest if it came within about 0.6 eV of the hops. Every energy here is DFT's, but which sites a saddle joins, and the stability of each point in other directions, rest on that corrected potential. An exchange that DFT didn't follow can still end far below the adatom's lowest site.", "left_out": "The energies have no zero-point or thermal part, and no spin–orbit coupling. The cell is neutral, and the surface has no defects but those named."}, "known_errors": ["Against 87 measured barriers on flat faces, mostly of metals, r²SCAN+rVV10's median error is 26% (0.08 eV), more often too high than too low, which misses our mark of 20%. Between cases that share an adatom or a substrate and differ by over 0.1 eV, it has the right order in 169 of 186 pairs, with a mean error of 47% of the mean difference. The measurements have errors too, and those of different laboratories sometimes differ severalfold. On the 67 that all three have, the median errors are 25% in r²SCAN+rVV10, 26% in PBEsol and 19% in RPBE.", "Against 26 measured adsorption energies of metal atoms, nearly all on metals, r²SCAN+rVV10's median error is 26% (0.53 eV; always guessing the measured median gives 15%), and it binds too strongly in 21. That misses our mark of 10%.", "A harder search from other starts, begun on another potential, was made for 24 random cases of this sort. It changed none of 31 barriers by over 0.03 eV, and 2 more had a value in only one of the searches. Rearranged structures are only met by chance, and it met one over 0.1 eV below the usual search's lowest in 1 of those cases. In one its lowest site was 1.6 eV (20%) higher.", "In 15 random cases on flat metals, two more layers with a finer k-mesh and more vacuum changed barriers by a mean of 0.01 eV (2% of their mean size) and at most 0.03 eV, and adsorption energies by a mean of 0.04 eV (1% or less of their mean size) and at most 0.14 eV. In 1 case the larger cell gave no barrier. In one more the two cells' lowest sites were unlike structures, 2.8 eV apart.", "In 11 random cases on flat metals, a wider cell changed barriers by a mean of 0.01 eV (3% of their mean size) and at most 0.07 eV, and adsorption energies by a mean of 0.04 eV (1% of their mean size) and at most 0.11 eV. In one more the two cells' lowest sites were unlike structures, 1.1 eV apart."], "meanings": "An adsorption energy is from the clean slab and the free atom, and is negative where the atom binds. A barrier for hopping is the highest saddle on the lowest route that was found from the adatom's lowest site to a copy of it, less that site's energy. A structure counts as rearranged, and not as a site, if an atom of the slab has left its place, or if the adatom lies over 2 Å below where it would touch the slab from above (by covalent radii).", "energies_eV": {"barrier for hopping, in the easiest direction": {"r²SCAN+rVV10": 0.023, "PBEsol": 0.022, "RPBE": 0.02}, "adsorption energy": {"r²SCAN+rVV10": -2.478, "PBEsol": -2.447, "RPBE": -2.008}}, "agreement_between_methods": ["The barrier for hopping spans 0.003 eV among these 3 methods, or 14% of their mean size.", "The adsorption energy spans 0.470 eV among these 3 methods, or 20% of their mean size.", "They agree on the sign of each energy that more than one of them gives."], "rates_per_second": {"about": "At 25, 100, 250 and 400 °C, for crossing one copy of that saddle from the site that its barrier counts from, by transition-state theory with no tunnelling or recrossing. Every method takes r²SCAN+rVV10's prefactors, which treat the adatom alone, on a held slab, as a quantum harmonic oscillator. The prefactors haven't been checked against measurements, and an error of 0.1 eV in a barrier changes a rate 49-fold at 25 °C and 5.6-fold at 400 °C.", "hopping, in the easiest direction": {"prefactor": "1.4e12, 1.4e12, 1.4e12, 1.4e12 (from vibrations of 1.9, 1.9 and 5.6 THz at the site, and 2.6 and 5.6 THz across the saddle)", "note": "The barrier is under 3 kT from 25 °C in r²SCAN+rVV10, PBEsol and RPBE. The motion is then no longer by separate hops, and the rate is only a scale.", "r²SCAN+rVV10": "5.9e11, 7.1e11, 8.7e11, 9.7e11", "PBEsol": "6.1e11, 7.3e11, 8.9e11, 9.9e11", "RPBE": "6.6e11, 7.8e11, 9.3e11, 1.0e12", "fastest_over_slowest": "1.1, 1.1, 1.1, 1.1"}}, "routes_in_r²SCAN+rVV10": {"barrier for hopping, in the easiest direction": "Routes of this height span the whole plane. On the corrected potential one of them has 2 moves, of 1.6 and 1.7 Å, and advances by (-1.5, -2.5) Å."}, "sites_and_saddles_in_r²SCAN+rVV10": {"lowest site": {"place": "an hcp hollow (above an atom of the second layer)", "nearest_neighbours_A": "3 Au at 2.93", "height_over_the_clean_slab's_outermost_atom_A": 2.39, "most_displaced_atom_of_the_slab": "Au, by 0.02 Å", "adatom's_Bader_charge_e": 0.86, "adatom's_Hirshfeld_moment_muB": 0.0, "change_in_the_work_function_eV": -1.37, "atoms_around_the_adatom_A": "Na 0.00 0.00 0.00; Au 1.46 0.85 -2.40; Au 0.00 -1.69 -2.40; Au -1.46 0.85 -2.40; Au 2.90 -1.67 -2.38; Au -2.90 -1.67 -2.37; Au 0.00 3.35 -2.38"}, "saddle of the hop": {"energy_over_the_lowest_site_eV": 0.023, "place": "a bridge", "nearest_neighbours_A": "2 Au at 2.86, 1 Au at 3.43", "height_over_the_clean_slab's_outermost_atom_A": 2.41, "most_displaced_atom_of_the_slab": "Au, by 0.05 Å", "adatom's_Bader_charge_e": 0.87, "adatom's_Hirshfeld_moment_muB": 0.0, "change_in_the_work_function_eV": -1.4, "adatom's_rough_share_of_the_motion_along_the_path": 0.99, "atoms_around_the_adatom_A": "Na 0.00 0.00 0.00; Au 0.74 -1.28 -2.45; Au -0.74 1.29 -2.45; Au -2.15 -1.24 -2.37; Au 2.15 1.24 -2.38; Au -0.73 -3.77 -2.41; Au -3.63 1.26 -2.41; Au 0.73 3.77 -2.41; Au 3.63 -1.26 -2.41"}, "other site 1": {"energy_over_the_lowest_site_eV": 0.003, "place": "an fcc hollow (above no atom of the second layer)", "nearest_neighbours_A": "2 Au at 2.91, 1 Au at 3.01", "height_over_the_clean_slab's_outermost_atom_A": 2.4, "most_displaced_atom_of_the_slab": "Au, by 0.03 Å", "adatom's_Bader_charge_e": 0.86, "adatom's_Hirshfeld_moment_muB": 0.0, "change_in_the_work_function_eV": -1.38, "atoms_around_the_adatom_A": "Na 0.00 0.00 0.00; Au 1.33 -0.93 -2.42; Au -0.14 1.62 -2.42; Au -1.59 -0.92 -2.38; Au 2.75 1.59 -2.39; Au -0.14 -3.42 -2.39; Au -3.04 1.59 -2.39"}}, "clean_surface": {"work_function_eV": {"r²SCAN+rVV10": 5.18, "PBEsol": 5.23, "RPBE": 4.95}, "top_layer's_d_band_centre_from_the_Fermi_level_eV": {"r²SCAN+rVV10": {"Au": -3.71}}}, "free_atom": {"moment_muB": {"r²SCAN+rVV10": 1.0, "PBEsol": 1.0, "RPBE": 1.0}}, "run_times": ["r²SCAN+rVV10 relaxation of a bulk metal in the DFT code (1 atoms): 8 s on 8 vCPUs (AMD EPYC).", "r²SCAN+rVV10 relaxation of a clean slab (64 atoms): 400 s on 16 vCPUs (AMD EPYC).", "search for sites and paths on the learned potential PET-MAD-S v1.6.0 (65 atoms): 158 s on 8 vCPUs (Intel Xeon).", "r²SCAN+rVV10 single points that steer the search in the DFT code, 2 runs (65 atoms): 14 to 17 s each on one H100.", "search for sites and paths on the learned potential PET-OMat-S v1.0.0, corrected to the DFT points so far, 2 runs (65 atoms): 60 to 258 s each on 8 vCPUs (AMD EPYC, Intel Xeon).", "r²SCAN+rVV10 points that settle a minimum, and its search for lower states, in the DFT code, 2 runs (65 atoms): 33 to 38 s each on one H100.", "r²SCAN+rVV10 points that settle a saddle, and its search for lower states, in the DFT code (65 atoms): 38 s on one H100.", "r²SCAN+rVV10 single point of a clean slab, with the search for lower states, in the DFT code (64 atoms): 299 s on 16 vCPUs (AMD EPYC).", "r²SCAN+rVV10 states of a free atom in the DFT code (1 atoms): 26 s on 8 vCPUs (AMD EPYC).", "r²SCAN+rVV10 single points for the adatom's vibrations in the DFT code, 2 runs (65 atoms): 23 s each on one H100.", "PBEsol relaxation of a bulk metal in the DFT code (1 atoms): 7 s on 8 vCPUs (AMD EPYC).", "PBEsol relaxation of a clean slab, 2 runs (64 atoms): 18 to 185 s each on 16 vCPUs (AMD EPYC).", "PBEsol single point of a clean slab, with the search for lower states, in the DFT code (64 atoms): 193 s on 16 vCPUs (AMD EPYC).", "PBEsol states of a free atom in the DFT code (1 atoms): 9 s on 8 vCPUs (AMD EPYC).", "PBEsol points that settle a minimum, and its search for lower states, in the DFT code, 2 runs (65 atoms): 26 to 37 s each on one H100.", "PBEsol points that settle a saddle, and its search for lower states, in the DFT code (65 atoms): 26 s on one H100.", "RPBE relaxation of a bulk metal in the DFT code (1 atoms): 7 s on 8 vCPUs (AMD EPYC).", "RPBE relaxation of a clean slab, 2 runs (64 atoms): 19 to 195 s each on 16 vCPUs (AMD EPYC).", "RPBE single point of a clean slab, with the search for lower states, in the DFT code (64 atoms): 187 s on 16 vCPUs (AMD EPYC).", "RPBE states of a free atom in the DFT code (1 atoms): 10 s on 8 vCPUs (AMD EPYC).", "RPBE points that settle a minimum, and its search for lower states, in the DFT code, 2 runs (65 atoms): 26 to 41 s each on one H100.", "RPBE points that settle a saddle, and its search for lower states, in the DFT code (65 atoms): 47 s on one H100."]}